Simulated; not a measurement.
{"material": "amorphous SiO₂/largely crystalline HfO₂ with an oxide layer of 50% Na and 50% Tc, at 10.9×10¹⁴ cations/cm²", "family": "thinner and thicker dipole layers between amorphous silica and largely crystalline hafnia", "design": {"dopant": "Na", "codopant": "Tc", "share": 50, "cations": 12}, "added_cations_1e14_per_cm2": {"Na": 5.44, "Tc": 5.44}, "method": "Learned potentials made this structure. NEP89 quenched the two films, and PET-MAD relaxed them, and then, with every mass set to 25 u, melted the middle of the stack at 5000 K, held it at 3200 K for 4.5 ps, cooled it to 1400 K in 9 ps and then to 100 K, and relaxed it. r²SCAN at 500 eV (PAW, Γ point, dipole correction) then relaxed it for up to 12 steps, towards 0.12 eV/Å. Atoms tagged 0 stayed where the potentials put them, and those tagged 2 moved as one body. The undoped stacks' and crystalline oxides' values were calculated beforehand in the DFT code, with the same PAW files. A threshold shift is the vacuum step of a blank, which is the same stack with a layer of HfO₂, less this stack's. In trials with Tc alone, at eight cations a cell, no chain of bonds joined the silica to the hafnia in 8 of 11 cells. The shift of such a cell is that of two separate faces with the oxide between them, and not of a bonded gate stack. The blank's layer has as many cations as this one. What HSE06 adds to the blank is taken from a blank with eight. No cell was tested for whether bonds still join the silica to the hafnia.", "check_against_measurements": "At this dose the method failed its check. With La, Al and Y, mean shifts from the blank were 0.37 V off, where predicting no shift gives 0.29, though the three came out in the measured order. From the stack with no layer, which wasn't the check's zero, they were 0.20 V off. The measured values were interpolated or scaled from other doses, and the other elements and quantities are unchecked at this one. No measured shift was compared for Na. No measured shift was compared for Tc.", "limits": "There is no silicon channel, gate metal or fixed charge, and the layer was put at the interface by hand. The potentials have no explicit long-range electrostatics. PET-MAD's energies favour large dipoles more than r²SCAN's do, so it probably exaggerates differences between layers. The slab's free faces can set its gap. The melt's height is fixed by an assumed volume for each oxide, which the added thickness mostly repeats.", "note": "This is one small glass. Its step scatters from glass to glass by 0.6 to 1.2 V, depending on the layer, so only the mean of many is a prediction. A state's shares are as the DFT code divides it among the atoms, and another division would give other shares.", "zero_of_the_shifts": "The blank only adds HfO₂ to HfO₂, which should shift nothing, yet its vacuum step lies 0.41 ± 0.05 V from that of the stack with no layer, for an unknown cause. So the zero of these shifts is unsure by about that much, and those from the blank were mostly more negative than the measured ones.", "left_out_of_the_mean_because": "the gap was under 0.2 eV", "r2SCAN": {"vacuum_step_hafnia_less_silica_eV": 0.213, "slab_gap_eV": 0.012, "highest_filled_state_shares": {"O": 0.98, "Si": 0.0, "Hf": 0.0, "Na": 0.01, "Tc": 0.01}, "lowest_empty_state_shares": {"O": 0.37, "Si": 0.0, "Hf": 0.05, "Na": 0.0, "Tc": 0.58}, "threshold_shift_V": -2.084, "largest_force_left_eV_per_angstrom": 0.315, "dopants": {"Na": {"effective_coordination_number": 4.1, "oxygen_bond_angstrom": 2.351, "share_of_its_oxygens_on_Si": 0.0, "share_of_its_oxygens_on_Hf": 0.38}, "Tc": {"effective_coordination_number": 4.29, "oxygen_bond_angstrom": 1.762, "share_of_its_oxygens_on_Si": 0.0, "share_of_its_oxygens_on_Hf": 0.46}}, "Si_O_Si_bridges": 48, "oxygens_on_one_Si": 0, "O_O_bonds": 1}, "structure_from_the_learned_potentials": {"cell_angstrom": [10.5, 10.5, 32.0], "elements": "O Si Si O Si Si O O O O O O O O Si Si O Si O O Si O Si O O O O O O O O O Si Si Si Si O Si O O O O O O O O O Si Si Si O O Si O Si Si Si O O Si O Si O O O O O O O O Si O O O O Hf O Hf Hf O O Hf O O Hf O O O O O O O O O Hf O O O O Hf Hf O Hf Hf Hf O O Hf O Hf O O Hf Hf Hf O Hf O Hf Hf O Hf O O O O O O O O O O O O Hf O O Hf O O Hf Hf O O O O O O Na Na O O O O Na Tc O O Tc Tc O O O Tc O Tc Tc O O O O Na O Na O O Na O O O", "tags": "001111010100100111101010100001111000001110011111100001000101111000001001212112212111211222221112121212211222212222211212111111122121111222211212111111111111111111111111111111111111", "positions_angstrom": [[3.792, 8.636, 7.626], [7.759, 6.128, 5.893], [9.814, 1.112, 9.369], [5.541, 9.435, 12.237], [0.076, 8.676, 8.904], [2.088, 9.482, 11.019], [2.529, 9.743, 5.697], [4.058, 5.259, 9.824], [0.84, 8.974, 7.5], [9.672, 7.336, 8.986], [9.82, 1.981, 8.028], [0.315, 0.647, 6.008], [1.136, 8.553, 10.122], [5.934, 2.507, 5.602], [5.158, 8.145, 8.367], [5.835, 0.486, 11.806], [2.275, 6.724, 21.09], [3.186, 1.156, 9.05], [7.203, 1.045, 12.545], [5.305, 6.587, 7.985], [0.816, 1.4, 11.897], [7.894, 6.068, 7.504], [4.807, 5.291, 11.258], [7.062, 10.428, 5.557], [6.505, 3.047, 9.659], [6.581, 5.103, 5.444], [7.075, 1.338, 7.754], [5.059, 8.904, 5.319], [7.426, 7.683, 5.484], [5.071, 8.291, 9.96], [3.105, 8.568, 11.859], [6.1, 0.519, 10.213], [7.43, 4.123, 10.454], [0.003, 4.905, 6.032], [1.467, 10.311, 6.781], [2.9, 5.617, 5.826], [6.392, 8.9, 7.624], [5.436, 4.038, 5.91], [3.184, 2.461, 10.053], [4.685, 6.716, 12.049], [8.564, 1.449, 10.328], [0.161, 3.307, 5.878], [8.515, 2.015, 5.706], [8.11, 3.47, 11.802], [1.24, 10.35, 12.099], [0.592, 1.56, 10.283], [6.404, 5.216, 11.034], [8.435, 1.878, 11.882], [6.095, 1.597, 8.995], [7.073, 1.446, 6.136], [10.377, 5.223, 7.63], [4.625, 1.343, 8.334], [3.629, 8.592, 5.99], [8.636, 4.888, 9.676], [6.535, 8.962, 5.985], [9.963, 1.967, 6.408], [4.356, 5.309, 8.25], [4.571, 1.461, 12.151], [9.2, 5.596, 5.31], [3.489, 2.588, 11.654], [3.036, 10.403, 10.077], [4.66, 8.263, 11.518], [9.698, 10.019, 9.144], [1.372, 5.433, 5.358], [4.016, 4.548, 5.239], [2.956, 5.472, 7.451], [5.168, 4.098, 7.525], [2.117, 0.875, 7.855], [5.019, 5.442, 14.523], [3.246, 7.139, 5.418], [9.157, 5.873, 8.483], [9.877, 1.688, 12.63], [4.226, 7.358, 26.761], [0.754, 6.424, 23.006], [0.729, 10.172, 26.716], [7.621, 7.664, 21.119], [4.222, 1.123, 22.869], [0.728, 3.552, 25.226], [4.229, 8.804, 25.239], [4.191, 3.843, 23.081], [5.98, 4.967, 24.745], [2.461, 5.255, 22.66], [7.808, 9.032, 22.806], [0.728, 6.767, 13.849], [4.227, 3.551, 25.229], [5.99, 1.254, 21.059], [10.444, 2.067, 16.436], [5.98, 10.217, 24.755], [0.727, 4.918, 26.701], [7.726, 10.171, 26.716], [7.73, 4.918, 26.702], [2.478, 4.966, 24.746], [7.712, 3.842, 23.121], [9.384, 6.81, 17.335], [5.961, 10.453, 22.683], [7.725, 2.114, 26.757], [1.156, 0.046, 17.94], [7.725, 7.358, 26.76], [7.716, 6.281, 22.739], [5.977, 6.214, 26.331], [4.214, 2.587, 21.426], [4.226, 2.112, 26.76], [0.728, 8.805, 25.242], [0.861, 2.708, 21.3], [7.687, 2.553, 21.52], [2.478, 2.437, 24.944], [9.478, 7.691, 24.95], [7.728, 8.805, 25.24], [9.476, 10.218, 24.76], [5.953, 5.236, 22.619], [5.977, 7.691, 24.949], [2.477, 10.218, 24.757], [9.477, 6.212, 26.332], [9.476, 0.97, 26.341], [2.477, 6.213, 26.331], [10.222, 9.196, 20.961], [9.472, 5.228, 22.646], [0.728, 2.114, 26.756], [9.405, 10.419, 22.527], [5.977, 0.966, 26.338], [7.842, 8.729, 19.417], [2.437, 0.043, 22.613], [2.452, 9.133, 21.198], [2.536, 1.381, 20.992], [5.963, 3.788, 21.198], [5.88, 2.675, 16.746], [5.704, 0.004, 18.266], [9.477, 2.439, 24.946], [4.232, 10.17, 26.713], [8.778, 0.91, 20.83], [4.229, 4.917, 26.702], [0.368, 2.343, 19.241], [4.264, 9.083, 23.064], [0.777, 3.874, 23.046], [4.183, 7.855, 21.383], [9.478, 4.966, 24.744], [5.976, 2.438, 24.945], [7.726, 3.553, 25.227], [2.478, 7.692, 24.949], [2.519, 3.9, 21.125], [7.046, 0.067, 19.552], [2.478, 0.968, 26.339], [4.167, 6.38, 22.813], [0.728, 7.358, 26.76], [2.975, 5.414, 18.05], [5.8, 4.751, 18.462], [1.1, 5.564, 13.384], [2.034, 2.361, 12.38], [9.968, 8.702, 18.635], [6.087, 8.233, 17.808], [9.674, 6.863, 21.303], [0.754, 9.113, 23.139], [9.463, 3.664, 21.246], [1.455, 7.716, 18.147], [9.317, 5.59, 13.316], [3.021, 7.091, 17.946], [3.614, 7.527, 16.394], [8.902, 0.48, 18.094], [5.805, 3.081, 18.393], [6.631, 5.864, 14.898], [7.706, 4.506, 14.755], [7.247, 2.399, 19.192], [8.022, 5.937, 19.624], [10.452, 1.264, 17.934], [5.891, 9.222, 21.019], [0.82, 7.853, 21.631], [9.186, 5.49, 18.4], [8.684, 4.088, 17.54], [0.596, 1.156, 22.593], [4.334, 2.528, 19.19], [7.225, 7.009, 13.782], [8.116, 2.63, 15.884], [7.69, 1.136, 23.03], [3.036, 6.635, 14.075], [4.09, 7.837, 19.168], [0.187, 5.194, 19.122], [3.481, 0.169, 18.987], [5.866, 6.661, 21.058], [6.656, 6.531, 16.473], [4.118, 4.042, 12.041]]}, "structure_after_r2SCAN": {"cell_angstrom": [10.5, 10.5, 32.0], "elements": "O Si Si O Si Si O O O O O O O O Si Si O Si O O Si O Si O O O O O O O O O Si Si Si Si O Si O O O O O O O O O Si Si Si O O Si O Si Si Si O O Si O Si O O O O O O O O Si O O O O Hf O Hf Hf O O Hf O O Hf O O O O O O O O O Hf O O O O Hf Hf O Hf Hf Hf O O Hf O Hf O O Hf Hf Hf O Hf O Hf Hf O Hf O O O O O O O O O O O O Hf O O Hf O O Hf Hf O O O O O O Na Na O O O O Na Tc O O Tc Tc O O O Tc O Tc Tc O O O O Na O Na O O Na O O O", "tags": "001111010100100111101010100001111000001110011111100001000101111000001001212112212111211222221112121212211222212222211212111111122121111222211212111111111111111111111111111111111111", "positions_angstrom": [[3.792, 8.636, 7.626], [7.759, 6.128, 5.893], [9.814, 1.112, 9.376], [5.561, 9.407, 12.229], [0.073, 8.676, 8.905], [2.096, 9.456, 11.008], [2.529, 9.743, 5.697], [4.049, 5.266, 9.82], [0.84, 8.974, 7.5], [9.66, 7.345, 8.962], [9.82, 1.981, 8.028], [0.315, 0.647, 6.008], [1.134, 8.532, 10.11], [5.934, 2.507, 5.602], [5.158, 8.145, 8.367], [5.844, 0.456, 11.8], [3.416, 5.512, 21.517], [3.186, 1.15, 9.054], [7.21, 1.015, 12.53], [5.305, 6.587, 7.985], [0.825, 1.373, 11.889], [7.894, 6.068, 7.504], [4.816, 5.281, 11.255], [7.062, 10.428, 5.557], [6.514, 3.034, 9.646], [6.581, 5.103, 5.444], [7.075, 1.338, 7.754], [5.059, 8.904, 5.319], [7.426, 7.683, 5.484], [5.077, 8.282, 9.957], [3.117, 8.543, 11.817], [6.109, 0.496, 10.201], [7.438, 4.116, 10.444], [0.003, 4.905, 6.032], [1.467, 10.311, 6.781], [2.9, 5.617, 5.826], [6.392, 8.9, 7.624], [5.436, 4.038, 5.91], [3.183, 2.453, 10.046], [4.741, 6.693, 12.058], [8.571, 1.438, 10.337], [0.161, 3.307, 5.878], [8.515, 2.015, 5.706], [8.104, 3.452, 11.78], [1.228, 10.318, 12.074], [0.599, 1.548, 10.276], [6.403, 5.212, 10.973], [8.436, 1.87, 11.895], [6.097, 1.588, 9.002], [7.073, 1.446, 6.136], [10.377, 5.223, 7.63], [4.625, 1.343, 8.334], [3.629, 8.592, 5.99], [8.65, 4.872, 9.659], [6.535, 8.962, 5.985], [9.963, 1.967, 6.408], [4.356, 5.309, 8.25], [4.578, 1.427, 12.127], [9.2, 5.596, 5.31], [3.502, 2.567, 11.651], [3.025, 10.388, 10.056], [4.668, 8.23, 11.527], [9.699, 10.023, 9.125], [1.372, 5.433, 5.358], [4.016, 4.548, 5.239], [2.956, 5.472, 7.451], [5.168, 4.098, 7.525], [2.117, 0.875, 7.855], [5.647, 4.776, 14.366], [3.246, 7.139, 5.418], [9.157, 5.873, 8.483], [9.887, 1.669, 12.627], [5.263, 6.186, 27.138], [1.816, 5.208, 23.43], [1.765, 9.0, 27.093], [9.022, 6.489, 21.546], [5.231, -0.03, 23.256], [1.765, 2.38, 25.603], [5.265, 7.632, 25.616], [5.241, 2.672, 23.464], [7.017, 3.795, 25.121], [3.554, 4.073, 23.033], [8.731, 7.884, 23.188], [1.423, 6.152, 14.134], [5.264, 2.379, 25.605], [7.01, 0.197, 21.436], [11.122, 1.031, 16.824], [7.017, 9.045, 25.131], [1.764, 3.746, 27.078], [8.762, 9.0, 27.092], [8.767, 3.747, 27.078], [3.515, 3.794, 25.122], [8.785, 2.677, 23.489], [10.186, 5.866, 17.588], [6.951, 9.324, 23.05], [8.762, 0.942, 27.134], [2.036, -1.089, 18.066], [8.762, 6.187, 27.137], [8.915, 5.11, 23.122], [7.014, 5.042, 26.708], [5.263, 1.439, 21.819], [5.262, 0.94, 27.136], [1.765, 7.634, 25.618], [1.923, 1.497, 21.636], [8.708, 1.411, 21.878], [3.515, 1.265, 25.321], [10.515, 6.519, 25.326], [8.764, 7.633, 25.617], [10.513, 9.046, 25.136], [7.073, 4.148, 22.993], [7.014, 6.519, 25.325], [3.514, 9.046, 25.134], [10.514, 5.04, 26.708], [10.513, -0.202, 26.717], [3.514, 5.042, 26.708], [10.871, 7.825, 21.508], [10.597, 3.967, 23.013], [1.764, 0.942, 27.133], [10.373, 9.272, 22.909], [7.014, -0.206, 26.715], [8.731, 7.544, 19.835], [3.46, -1.164, 22.969], [3.411, 7.925, 21.548], [3.606, 0.186, 21.349], [7.007, 2.71, 21.578], [6.8, 1.637, 17.066], [6.681, -1.189, 18.569], [10.513, 1.267, 25.322], [5.268, 8.998, 27.09], [9.714, -0.286, 21.196], [5.265, 3.746, 27.078], [1.357, 1.068, 19.612], [5.245, 7.914, 23.463], [1.838, 2.647, 23.415], [5.284, 6.69, 21.778], [10.515, 3.794, 25.121], [7.012, 1.266, 25.322], [8.763, 2.381, 25.604], [3.515, 6.52, 25.326], [3.563, 2.71, 21.496], [7.937, -1.122, 19.932], [3.514, -0.203, 26.716], [5.272, 5.194, 23.209], [1.764, 6.186, 27.137], [3.77, 4.107, 18.8], [6.707, 3.728, 18.817], [1.691, 4.911, 13.612], [2.055, 2.308, 12.371], [10.845, 7.66, 18.964], [7.077, 6.892, 18.355], [10.886, 5.451, 21.515], [1.786, 7.94, 23.513], [10.533, 2.445, 21.589], [2.26, 6.446, 19.084], [10.037, 5.272, 13.408], [3.768, 5.779, 18.639], [4.06, 6.143, 16.992], [9.824, -0.737, 18.5], [6.809, 2.06, 18.709], [7.256, 5.06, 14.866], [8.233, 3.639, 14.727], [8.242, 1.377, 19.5], [9.043, 4.788, 19.89], [11.325, 0.111, 18.244], [6.66, 8.258, 21.332], [1.871, 6.626, 22.04], [9.979, 4.418, 18.479], [9.152, 3.253, 17.527], [1.609, -0.06, 22.891], [5.403, 1.422, 19.536], [7.975, 6.234, 13.85], [8.958, 1.754, 15.918], [8.687, 0.005, 23.415], [3.472, 5.571, 14.808], [5.067, 6.574, 19.565], [0.989, 3.802, 18.904], [4.478, -0.949, 19.291], [7.064, 5.667, 21.555], [7.233, 5.625, 16.468], [4.153, 4.008, 12.009]]}, "run_times": ["melt and quench of 2 cells with the learned potential PET-MAD, 64 runs (180 atoms): 3,535 to 6,091 s each on 4 vCPUs (AMD EPYC).", "r²SCAN relaxation, 128 runs (180 atoms): 208 to 1,401 s each on 16 vCPUs (AMD EPYC, Intel Xeon).", "HSE06 single point (180 atoms): 2,008 s on 16 vCPUs (AMD EPYC)."]}